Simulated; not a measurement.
{"property": "XPS core-level shifts at a defect", "host": "wurtzite AlN", "formula": "AlN", "space_group": "P6_3mc", "defect": "Si on a site of N", "symbol": "Si_N(-1)", "charge": -1, "series": ["Core-level shifts of Si in wurtzite AlN", "Core-level shifts of the host's atoms around a guest on a site of N in wurtzite AlN"], "method": "Every value is calculated by DFT, and not measured, in the plane-wave PAW program VASP 6.6.1. The cell has 160 sites, on a lattice from r²SCAN in our DFT code, with one mean-value k-point, a cutoff of 410 eV and the PAW files Al_GW, N and Si_GW. The start is the lowest state of this charge in an earlier search of many sites, shapes and spins, in r²SCAN and HSE06. Its relaxation is in the meta-GGA r²SCAN, as a closed shell. That state's bonds, charges and core levels are used to choose at most three atoms, within 5.5 Å of the defect. On that structure, r²SCAN, the screened hybrid HSE06 and the GGA PBEsol give each one's binding energy as the difference of two total energies (ΔSCF), without and with a whole core hole. Its electron leaves the cell, the valence electrons relax, and the atoms and the other core electrons are held. The hole has no spin, and there is no spin–orbit coupling. Such an energy holds a constant of the PAW file, so only its shift is given, from a reference in the same supercell. Our own code aligns each cell with the perfect one by its far atoms' core levels, and takes out the potential of a charged defect's images, as Kumagai and Oba's point charges (Phys. Rev. B 89, 195205) in the crystal's calculated static permittivity. Bader charges are from critic2, with the smooth valence density summed in the whole density's basins, so they can differ from all-electron ones. The warm-ups start from neutral atoms' density, which in a charged cell draws a harmless warning from VASP's mixer (BRMIX).", "definitions": "A positive shift is to a higher binding energy. It's that between two peaks of one sample, with one Fermi level, in the limit of few defects. A defect that moves the Fermi level also moves all the peaks together, which isn't counted. A charged defect's own potential is counted, with no screening by free carriers or by a nearby defect of the other sign. The initial-state part is from the Kohn–Sham core level in the ground state, and the screening part is the rest, which is negative where the electrons screen the hole better than at the reference. The final state is the one that an SCF with a closed shell reached, and there are no satellites, widths or intensities. Few atoms lie beside a dilute defect, so a shift doesn't show that its peak could be seen. A small v is a vacancy.", "lab_check": "This method missed its lab check, whose mark was a mean miss of 25%. On 36 shifts of a host's atom with one or two known bonds changed, r²SCAN's mean miss was 0.63 eV, or 56% of the measured shifts' mean size (59% in HSE06 and 52% in PBEsol). Of the 34 that were measured at 0.3 eV or more, it gave 33 the right sign and 1 almost no shift, but it gave the smaller shift of Si–H in silicon the wrong sign. All are lines of O, C, Si, Ge or As, so no metal's line was checked, and none was measured at a lone defect in a bulk crystal. They are of the same bond at a surface, at an interface or in a film, where its strain, screening and charge differ. Our shift was too large in 13 of the 14 where our defect was charged (mostly O–H), and too small in 15 of the 22 where it was neutral. On 6 shifts between two forms of a guest, mostly in heavily doped or implanted samples, r²SCAN's mean miss was 2.55 eV (89%), with every sign right. Most of that miss is from two shifts in SiO₂ between forms of opposite charge, which it made about 2.5 times too large.", "known_error": "In our tests in r²SCAN, a cell about twice as large moved 35 shifts at 16 charged defects by a mean 0.02 eV (1.5% of their mean size) and at most 0.08, and 12 shifts at 6 neutral ones by a mean 0.04 eV (6%) and at most 0.15, at a deep defect in silicon. A cutoff of 600 eV with harder PAW files for the light elements moved 20 shifts by a mean 0.01 eV (0.7%). Like atoms' core levels in the perfect cells differ by up to 0.04 eV, and mostly by under 0.01, so a shift of under 0.1 eV means little. Searching 47 defects again, with three times the random moves, found a state that was over 0.1 eV lower at 5 of their 154 stable charges (3%), all in oxides.", "notes": ["In our tests on a few gas molecules, the frozen core of this PAW file for Si made Si 2p shifts about 10% larger than all-electron ΔSCF's in PySCF with bonds to F or Cl, and about 20% with bonds to O.", "In our tests on a few gas molecules, the frozen core of this PAW file for Al put two Al 2p shifts a mean 0.15 eV (12%) off all-electron ΔSCF's in PySCF."], "lines": [{"line": "Si 2p", "atom": "Si1", "which": "the defect's own Si", "neighbours_in_r²SCAN": "4 Al at 2.19 to 2.23 Å", "Bader_charge_in_r²SCAN_e": -2.66, "against": "the line of Si_Al(+1) in the same crystal", "shift_eV": {"r²SCAN": -7.36, "HSE06": -7.29, "PBEsol": -6.72}, "agreement_between_methods": "The three methods agree on the sign. They span 0.64 eV, or 9% of their mean size.", "parts_in_r²SCAN_eV": {"initial_state": -6.63, "screening": -0.73}, "alignment_and_images_included_in_r²SCAN_eV": -0.77, "reference_sites_in_r²SCAN": [{"neighbours": "4 N at 1.78 Å", "Bader_charge_e": 3.02}]}, {"line": "Al 2p", "atom": "Al2", "which": "the Al whose bonds the defect changes most, or one of several such, which is on or near a site of its own, 2.2 Å from the nearest part of the defect", "neighbours_in_r²SCAN": "3 N at 1.89 to 1.90 Å and 1 Si at 2.19 Å", "Bader_charge_in_r²SCAN_e": 2.29, "against": "the line of Al in the perfect crystal", "shift_eV": {"r²SCAN": -1.56, "HSE06": -1.53, "PBEsol": -1.44}, "agreement_between_methods": "The three methods agree on the sign. They span 0.12 eV, or 8% of their mean size.", "parts_in_r²SCAN_eV": {"initial_state": -1.16, "screening": -0.4}, "alignment_and_images_included_in_r²SCAN_eV": -0.33, "reference_sites_in_r²SCAN": [{"neighbours": "4 N at 1.89 to 1.90 Å", "Bader_charge_e": 2.4}]}, {"line": "N 1s", "atom": "N10", "which": "of the N at and around the defect, the one with the largest initial-state shift, which is on or near a site of its own, 3.2 Å from the nearest part of the defect", "neighbours_in_r²SCAN": "4 Al at 1.85 to 1.90 Å", "Bader_charge_in_r²SCAN_e": -2.4, "against": "the line of N in the perfect crystal", "shift_eV": {"r²SCAN": -0.73, "HSE06": -0.73, "PBEsol": -0.7}, "agreement_between_methods": "The three methods agree on the sign. They span 0.03 eV, or 4% of their mean size.", "parts_in_r²SCAN_eV": {"initial_state": -0.66, "screening": -0.07}, "alignment_and_images_included_in_r²SCAN_eV": -0.32, "reference_sites_in_r²SCAN": [{"neighbours": "4 Al at 1.89 to 1.90 Å", "Bader_charge_e": -2.4}]}], "structure_in_r²SCAN": {"shape": "One Si lies on a 4-fold site of N, with 4 Al at 2.19 to 2.23 Å.", "largest_force_eV_per_Å": 0.03, "triplet_above_the_closed_shell_at_this_structure_and_k_point_eV": 3.72, "nearest_and_most_shifted_atoms": {"columns": "atom, x, y and z (Å from the defect's middle), Bader charge (e), and initial-state shift (eV; Al 2p, N 1s and Si 2p) from its own site in the perfect crystal, or for one of the defect's own atoms from its reference", "rows": ["Si1 0.000 0.000 0.000 -2.66 -6.63", "Al2 -1.788 1.045 0.711 +2.29 -1.16", "Al3 1.791 1.043 0.708 +2.29 -1.16", "Al4 0.003 -2.074 0.706 +2.30 -1.13", "Al5 0.002 0.006 -2.227 +2.31 -0.90", "Al6 0.001 0.004 2.920 +2.40 -0.04", "N7 0.004 -1.857 -2.618 -2.40 -0.65", "N8 -3.212 0.029 0.001 -2.41 -0.60", "N9 0.002 -1.895 2.595 -2.41 -0.59", "N10 -1.609 0.937 -2.619 -2.40 -0.66", "N11 1.613 0.938 -2.617 -2.40 -0.65", "N12 3.215 0.024 0.001 -2.41 -0.60", "N13 1.642 0.955 2.597 -2.41 -0.59", "N14 -1.638 0.958 2.600 -2.41 -0.59", "N15 -1.594 -2.802 0.000 -2.40 -0.57", "N16 1.599 -2.805 -0.001 -2.40 -0.56"]}, "references": {"Si_Al(+1)": "One Si lies on a 4-fold site of Al, with 4 N at 1.78 Å."}, "primitive_cell_Å": ["3.1071 0.0000 0.0000", "-1.5536 2.6908 0.0000", "0.0000 0.0000 4.9789"], "supercell_matrix": [[-4, 0, 0], [1, -2, 2], [2, 5, 0]], "nearest_image_Å": 12.4}, "run_times": ["r²SCAN relaxation in VASP, with core levels and a triplet's single point, 2 runs (160 atoms): 323 to 359 s each on 16 vCPUs (AMD EPYC, Intel Xeon).", "r²SCAN relaxation of the perfect cell in VASP, with core levels (160 atoms): 205 s on 16 vCPUs (AMD EPYC).", "r²SCAN single point in VASP, and its Bader charges in critic2, 3 runs (160 atoms): 192 to 245 s each on 16 vCPUs (AMD EPYC, Intel Xeon).", "r²SCAN single points without a core hole and with each, in VASP, from a semilocal warm-up, 4 runs (160 atoms): 252 to 785 s each on 16 vCPUs (AMD EPYC, Intel Xeon).", "HSE06 single point without a core hole, in VASP, from a semilocal warm-up, 3 runs (160 atoms): 424 to 627 s each on 16 vCPUs (AMD EPYC, Intel Xeon).", "HSE06 single point with a core hole, in VASP, from a semilocal warm-up, 6 runs (160 atoms): 383 to 864 s each on 16 vCPUs (AMD EPYC, Intel Xeon).", "PBEsol single points without a core hole and with each, in VASP, from a semilocal warm-up, 4 runs (160 atoms): 89 to 300 s each on 16 vCPUs (AMD EPYC, Intel Xeon).", "PBEsol single point without a core hole, in VASP, from a semilocal warm-up (160 atoms): 59 s on 16 vCPUs (Intel Xeon)."]}